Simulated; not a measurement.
{"formula": "La4GeTeSe2", "space_group": "P2/m", "property": "relaxed structure and formation energy", "method": {"name": "r²SCAN+rVV10", "program": "dft"}, "notes": ["A learned potential took the relaxation's first steps, and DFT finished it. No distortion of lower symmetry was looked for, except any that an order of spins or orbitals brings, so the crystal may be unstable against one.", "The values with spin–orbit coupling rest on a further run, with no atom moved. All the others leave it out.", "The hull is built from a list of measured and predicted phases of these elements, in the same method. Most of those were relaxed by a learned potential and then loosely by DFT, which in a few left the potential's cell as it was.", "The states at the Fermi level are averaged over about 0.1 eV.", "A label such as La1 counts that element's sites, in the structure's order.", "Our list of phases has no other structure of this formula, so none was compared."], "structure": {"cell": {"a": 7.582, "b": 4.397, "c": 7.705, "beta": 109.39}, "sites": [["La", "2m", 0.2574, 0, 0.7681], ["La", "2n", 0.2474, 0.5, 0.2364], ["Ge", "1a", 0, 0, 0], ["Te", "1f", 0, 0.5, 0.5], ["Se", "1e", 0.5, 0.5, 0], ["Se", "1g", 0.5, 0, 0.5]], "relaxed_in": "r²SCAN+rVV10", "before_relaxation": {"source": "a calculated one from the Alexandria database", "space_group": "P2/m", "cell": {"a": 7.598, "b": 4.419, "c": 7.732, "beta": 109.43}, "sites": [["La", "2m", 0.2579, 0, 0.7679], ["La", "2n", 0.2481, 0.5, 0.2366], ["Ge", "1a", 0, 0, 0], ["Te", "1f", 0, 0.5, 0.5], ["Se", "1e", 0.5, 0.5, 0], ["Se", "1g", 0.5, 0, 0.5]]}}, "values": {"formation_energy_eV_per_atom": -1.896, "energy_above_hull_meV_per_atom": 25, "cohesive_energy_eV_per_atom": 5.51, "band_gap_eV": 0.0, "states_at_fermi_level_per_eV_per_atom": 0.4, "unenhanced_sommerfeld_coefficient_mJ_per_K2_per_mol_of_atoms": 0.94, "density_g_per_cm3": 6.26, "volume_Å3_per_atom": 30.29, "magnetic_order": "none", "formation_energy_with_spin_orbit_eV_per_atom": -1.895, "band_gap_with_spin_orbit_eV": 0.0, "states_at_fermi_level_with_spin_orbit_per_eV_per_atom": 0.4, "dimensions_of_bonding": 3, "is_polar": false, "nearest_neighbours_Å": {"La–Se": 3.04, "La–Ge": 3.05, "La–Te": 3.19}, "neighbours": {"La1": "3 Se (2 at 3.04 and 1 at 3.19 Å), 1 Ge at 3.05 Å and 2 Te at 3.20 Å", "La2": "3 Se (1 at 3.05 and 2 at 3.17 Å), 2 Ge at 3.07 Å and 1 Te at 3.19 Å [LaSe₃Te, with angles of 87, 88, 91 and 177°]", "Ge": "6 La (2 at 3.05 and 4 at 3.07 Å) [octahedron]", "Te": "6 La (2 at 3.19 and 4 at 3.20 Å)", "Se1": "6 La (4 at 3.04 and 2 at 3.05 Å)", "Se2": "6 La (4 at 3.17 and 2 at 3.19 Å)"}, "lowest_mixture_of_other_formulas": [{"formula": "La4GeSe3", "space_group": "I4/mmm", "share_of_atoms": 0.667, "formation_energy_eV_per_atom": -2.027, "structure_is_from": "Alexandria"}, {"formula": "La3GeTe2", "space_group": "Fddd", "share_of_atoms": 0.167, "formation_energy_eV_per_atom": -1.658, "structure_is_from": "Alexandria"}, {"formula": "La6GeTe5", "space_group": "C2/m", "share_of_atoms": 0.167, "formation_energy_eV_per_atom": -1.763, "structure_is_from": "Alexandria"}], "energy_above_that_mixture_meV_per_atom": 25}, "notes_on_the_results": {"notes": ["Through its 2 Te and 3 Se, La1 shares edges with 8 La, and corners with 9 La (La–Se/Te–La 87 to 180°). Through its 1 Te and 3 Se, La2 shares edges with 5 La, and corners with 10 La (La–Se/Te–La 87 to 180°). That count leaves out Ge.", "The formation energy is relative to double hcp La, diamond Ge, trigonal Te and trigonal Se.", "No lower state came from starting with parallel spins. The first, coarse run had moments, which died in the relaxation."], "on_the_method": {"known_error": "On compounds with a large volume per atom in our tests, it missed measured formation enthalpies by 0.06 eV per atom and volumes by 1.7% on average. Its competing phases and elements may have used any of our builds. Put on one zero, their energies agreed within 0.13 meV per atom in nine of ten, but about one magnetic run in fifty ended in another state."}}, "run_times": {"relaxation_and_ground_state": ["The learned potential PET-MAD, first guess at the structure, which DFT may not use (8 atoms): 15 s on 4 vCPUs (AMD EPYC).", "r²SCAN+rVV10 single point, 2 runs (8 atoms): 14 s (140 k-points, light settings) and 20 s (36 k-points, spin-polarised) on 4 vCPUs (AMD EPYC).", "r²SCAN+rVV10 single point, 3 runs (8 atoms): from 8 s (140 k-points, spin-polarised, light settings) to 17 s (384 k-points) on 16 vCPUs (AMD EPYC), summing to 37 s.", "r²SCAN+rVV10 relaxation, 2 runs (8 atoms, 144 k-points, spin-polarised, 5 steps): 20 to 24 s each on 16 vCPUs (AMD EPYC).", "r²SCAN+rVV10 single point with band energies (8 atoms, 200 k-points, bands at 269 k-points): 17 s on 16 vCPUs (AMD EPYC).", "r²SCAN+rVV10 single point with density of states (8 atoms, 80 k-points, 640-point k-mesh for the density of states): 12 s on 16 vCPUs (AMD EPYC).", "r²SCAN+rVV10+SOC single point with density of states (8 atoms, 80 k-points, 640-point k-mesh for the density of states): 45 s on 16 vCPUs (AMD EPYC).", "Together these used 45 vCPU-minutes."]}}